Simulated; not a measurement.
{"formula": "Sr2Ca2BiSbO", "space_group": "I4mm", "property": "large polarons", "method": {"name": "r²SCAN+rVV10, by Fröhlich's model and Feynman's solution of it, from the band masses, the Born charges and the vibrations at Γ, with the response to a field in r²SCAN", "program": "dft", "known_error": "In our tests on six simple semiconductors and halides, the electrons' coupling lay within 20% of the value that follows from measurements in five (listed by Devreese, arXiv:cond-mat/0004497) and was half of it in CuCl (whose measured phonon we took from memory), and holes, edges of d or f bands and compounds of Pb, Bi or Po weren't tested."}, "notes": ["Spin–orbit coupling is left out. Where an edge is made of the levels of Bi or Sb, other than s levels, it can change that carrier's mass severalfold, and the other values change with the mass.", "Masses are in electron masses, at the polar phonons' energy from each band edge, and α is the Fröhlich coupling. The model leaves out short-range forces, which can trap a carrier whatever its α.", "Here k is in the reciprocal vectors of the cell that is given.", "The remaining notes are on the crystal's structure and ground state.", "Without spin–orbit coupling, the gap in r²SCAN+rVV10 of a compound of Pb, Bi or Po can be far wider than the real one, as it is in PbTe and Bi₂Te₃.", "With spin–orbit coupling a gap in r²SCAN+rVV10 is usually too narrow, so it needn't be nearer the real one than the gap without."], "caution": "Some of these results are doubtful; see the notes after them.", "values": {"electron_frohlich_coupling": 0.843, "electron_polaron_binding_meV": 22, "electron_polaron_mass_m_e": 0.25, "hole_frohlich_coupling": 1.09, "hole_polaron_binding_meV": 29, "hole_polaron_mass_m_e": 0.46, "mean_longitudinal_polar_phonon_meV": 26}, "structure": {"cell": {"a": 4.792, "c": 16.982}, "sites": [["Sr", "2a", 0, 0, 0], ["Sr", "2a", 0, 0, 0.3298], ["Ca", "4b", 0, 0.5, 0.1621], ["Bi", "2a", 0, 0, 0.798], ["Sb", "2a", 0, 0, 0.5299], ["O", "2a", 0, 0, 0.1606]], "relaxed_in": "r²SCAN+rVV10", "starting_structure": "a calculated one from the Open Quantum Materials Database"}, "ground_state": {"method": "r²SCAN+rVV10", "program": "dft", "energy_above_hull_meV_per_atom": 1, "magnetic_order": "none"}, "notes_on_the_results": {"notes": ["ε∞ is 7.82 and ε₀ is 17.7, and 1/ε∞ − 1/ε₀, as a mean over directions, is 0.0714. The longitudinal polar modes that screen most lie between 15 and 42 meV.", "Electrons, at the zone-boundary point k = (0, 0, 1): the conductivity mass is 0.21, and α uses ⟨√m⟩² = 0.24. Summed over the polar modes, α is 0.84, and with a mean phonon of 26 meV the length √(ħ/2mω) is 24.6 Å. The polaron is bound by 22.1 meV, and its mass is 0.25. With the band's anisotropy, the coupling is taken to add to the polaron's mass as α = 0.97 would in a round band. By direction and band, the masses run from about 0.15 to 0.92 or more, so one mass stands for them only roughly.", "Holes, at Γ: the conductivity mass is 0.36, and α uses ⟨√m⟩² = 0.40, over 2 bands. Summed over the polar modes, α is 1.09, and with a mean phonon of 26 meV the length √(ħ/2mω) is 19.1 Å. The polaron is bound by 28.7 meV, and its mass is 0.46. With the band's anisotropy, the coupling is taken to add to the polaron's mass as α = 1.33 would in a round band. By direction and band, the masses run from about 0.12 to 2.3 or more, so one mass stands for them only roughly.", "With so narrow a calculated gap, ε∞ and a light band's mass can be far off, and the polarons' values with them."]}, "run_times": {"this_property": ["r²SCAN+rVV10 finite-difference Γ-point phonons with their ground state (7 atoms, 147 k-points): 41 s on 16 vCPUs (AMD EPYC).", "r²SCAN DFPT permittivity and Born charges with their ground state (7 atoms, 147 k-points, 1,176-point k-mesh for the density and further k-points of its own for the field's response): 71 s on 16 vCPUs (AMD EPYC).", "r²SCAN+rVV10 single point with band energies, 2 runs (7 atoms, 75 k-points, bands at 49 k-points): 21 s each on 4 vCPUs (Intel Xeon).", "Together these used 33 vCPU-minutes."]}}